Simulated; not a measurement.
{"molecule": "TiI4", "what": "The cross section and rate for the ionisation of titanium tetraiodide by electrons, with its polarisability, in the gas", "formula": "I4Ti", "about": "Each species is calculated as one molecule in vacuum, in its lowest form found. Molecules are chosen to fill series, and some have never been made.", "series": ["The ions of MI4, in the gas", "The ions of TiX4, in the gas", "The ions of TiCl₄₋ₙIₙ, in the gas", "The ions of TiIₙ, in the gas"], "method": {"structure": "The lowest form found of the neutral, a singlet, from starts that the learned potential OrbMol-v2 proposed. It was relaxed in ωB97X-D3(BJ), in PySCF.", "cross_section": "The binary-encounter-Bethe (BEB) model of Kim and Rudd (Phys. Rev. A 50, 3954), a formula with no fitted constant, on the binding and kinetic energies of Hartree–Fock orbitals from PySCF 2.15.1. Those are in def2-TZVP. The level with the largest share (92%) of the orbital that ωB97X-D3(BJ)'s ion lacks is moved to ωB97M-V's vertical ionisation energy, as is any that lies above that, and the others keep Hartree–Fock's energies, which are often too deep. The rates depend strongly on those levels, so they're rougher than the peak. It's the total over all the ions that a collision gives, but leaves out excitation followed by autoionisation. Orbitals of like energies are listed together. Atoms beyond Ne have that basis uncontracted, and SBKJC core potentials, after Huo and Kim (Chem. Phys. Lett. 319, 576). Ionisation from those cores is left out.", "on_G₀W₀'s_levels": "The same sum, on ωB97X-D3(BJ)'s orbitals in that basis, with their binding energies from PySCF's G₀W₀ (density-fitted, by analytic continuation), and with no level moved. Each estimates a band of the photoelectron spectrum, without spin–orbit coupling, though beyond about 20 eV a real band often breaks up into satellites. Levels that DFT puts deeper than 40 eV only keep DFT's energies, and are marked so. A level's make-up is Löwdin's, in the free atoms' orbitals.", "dipole_and_polarisability": "ωB97M-V without its VV10 term, in PySCF, with all electrons in x2c-TZVPPall and diffuse functions. The polarisability is the electronic part alone, from the dipole in small static fields."}, "checks_against_measurements": ["On 1 measured peak cross section of a transition metal's compound, BEB on Hartree–Fock's levels is off by 0.30 Å² (2.0%), but that is too few to judge. BEB on G₀W₀'s levels is off by 9.7%.", "The rates, and the cross sections away from the peak, aren't checked.", "On 23 measured first photoelectron bands of transition metals' compounds (mostly closed shells), G₀W₀ is off by a mean of 0.25 eV (2.6%) and at most 0.7 eV, which passes the limit of 5% that was set beforehand. Their deeper levels aren't checked.", "On 16 measured polarisabilities (of hydrides, halides, three metallocenes and OsO4), ωB97M-V is off by a mean of 0.31 Å³ (3.6%), which passes the limit of 6% that was set beforehand, as do its trends. It had no case like this one, so this counts as unchecked."], "vertical_ionisation_energy_eV": {"ωB97M-V": 9.32, "PBE0-D3(BJ)": 9.02, "r²SCAN-D4": 8.85, "B2GP-PLYP-D3(BJ)": 9.11, "CCSD(T)": 9.19}, "Hartree–Fock_orbitals_[binding_eV,kinetic_eV,electrons]": [[10.0, 14.1, 6, "moved to the ionisation energy"], [11.6, 15.4, 10], [12.3, 25.1, 6], [13.2, 14.1, 2], [24.5, 12.0, 6], [25.1, 10.0, 2], [54.5, 66.7, 6], [85.0, 37.7, 2]], "BEB_cross_section_Å²": {"10 eV": 0.488, "12 eV": 2.23, "15 eV": 6.96, "20 eV": 13.1, "30 eV": 19.7, "50 eV": 23.3, "70 eV": 23.0, "100 eV": 21.1, "200 eV": 15.5, "500 eV": 8.57, "1000 eV": 5.07}, "its_peak": {"eV": 56, "Å²": 23.4}, "BEB_rate_coefficient_for_Maxwellian_electrons_m³_per_s": {"kT = 2 eV": {"value": 1.2e-15, "with_the_methods'_highest_and_lowest_ionisation_energies": [1.2e-15, 1.5e-15]}, "kT = 3 eV": {"value": 8.7e-15, "with_the_methods'_highest_and_lowest_ionisation_energies": [8.7e-15, 1e-14]}, "kT = 5 eV": {"value": 4.8e-14, "with_the_methods'_highest_and_lowest_ionisation_energies": [4.8e-14, 5.3e-14]}, "kT = 10 eV": {"value": 2.1e-13, "with_the_methods'_highest_and_lowest_ionisation_energies": [2.1e-13, 2.2e-13]}}, "on_G₀W₀'s_levels": {"G₀W₀_levels_[binding_eV,kinetic_eV,electrons,make-up]": [[9.5, 14.3, 6, "100% I 5p"], [10.7, 15.3, 6, "89% I 5p"], [10.9, 18.9, 4, "77% I 5p, 22% Ti 3d"], [11.1, 29.2, 6, "77% I 5p"], [12.1, 14.2, 2, "81% I 5p"], [21.0, 12.2, 6, "94% I 5s"], [21.5, 10.3, 2, "82% I 5s"], [46.6, 65.5, 6, "99% Ti 3p", "DFT's"], [71.9, 37.0, 2, "98% Ti 3s", "DFT's"]], "BEB_cross_section_Å²": {"10 eV": 0.308, "12 eV": 2.86, "15 eV": 8.16, "20 eV": 14.6, "30 eV": 21.8, "50 eV": 25.5, "70 eV": 25.1, "100 eV": 23.0, "200 eV": 16.8, "500 eV": 9.27, "1000 eV": 5.48}, "its_peak": {"eV": 55, "Å²": 25.6}, "BEB_rate_coefficient_for_Maxwellian_electrons_m³_per_s": {"kT = 2 eV": 1.4e-15, "kT = 3 eV": 9.9e-15, "kT = 5 eV": 5.5e-14, "kT = 10 eV": 2.3e-13}, "agreement": "Its first level, at 9.53 eV, is within 1% of ωB97M-V's vertical ionisation energy without its spin–orbit shift. Its peak is 9% above that on Hartree–Fock's levels, and its rate at kT = 3 eV is 14% above theirs."}, "in_ωB97M-V": {"dipole_moment_D": 0.0, "mean_polarisability_Å³": 27.1}, "atoms_in_ωB97X-D3(BJ)_Å": "Ti 0.000 0.000 0.000; I 0.595 -2.413 0.136; I 0.099 0.749 -2.372; I 1.608 1.324 1.362; I -2.305 0.339 0.876", "run_times": ["ωB97X-D3(BJ) relaxations of a neutral species, with its vibrations, and its single points in four functionals and with spin–orbit coupling, and its ions at that structure, its Hartree–Fock orbitals and its dipole in small fields, in PySCF (5 atoms): 2,403 s on 8 vCPUs (AMD EPYC).", "ωB97X-D3(BJ) single points of a neutral and its cation, with the neutral's Hartree–Fock orbitals and G0W0 levels, in PySCF (5 atoms): 121 s on 8 vCPUs (AMD EPYC)."]}